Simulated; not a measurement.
{"formula": "Ti4VRu5", "space_group": "P4/mmm", "property": "Bader charges", "method": {"name": "r²SCAN, with Bader's analysis of the density", "program": "our DFT code", "known_error": "In our tests on over 100 crystals, our DFT code's and VASP's mean charges of an element differed by 0.01 e in the median, and by about 0.3 e at most, in perchlorates, where our DFT code's match a calculation with all the electrons."}, "notes": ["Sites are numbered by element in the order of the structure's list, and are given only where an element's atoms differ by 0.05 e or more.", "A Bader charge is not an oxidation state: in a salt it's usually smaller, and in an alloy it also counts how the atoms share the space.", "Our own script averages the atoms' charges, and gives any maximum of the density on a bond between two like atoms of a non-metal or metalloid to those atoms.", "Electrons between the atoms, as in an electride, count as an atom's unless the density has a maximum there."], "caution": "The crystal's structure or ground state is in some doubt; see the notes after the results.", "values": {"mean_charges_e": {"Ti": 1.45, "V": 1.1, "Ru": -1.38}, "charges_of_unlike_sites_e": {"Ru1": -1.45, "Ru2": -1.28, "Ru3": -1.44}, "mean_basin_volumes_Å3": {"Ti": 9.0, "V": 9.7, "Ru": 19.2}}, "structure": {"cell": {"a": 3.053, "c": 15.236}, "sites": [["Ti", "2g", 0, 0, 0.1978], ["Ti", "2g", 0, 0, 0.3993], ["V", "1a", 0, 0, 0], ["Ru", "1d", 0.5, 0.5, 0.5], ["Ru", "2h", 0.5, 0.5, 0.0972], ["Ru", "2h", 0.5, 0.5, 0.2981]], "relaxed_in": "r²SCAN", "starting_structure": "a calculated one from the Alexandria database"}, "ground_state": {"method": "r²SCAN", "program": "our DFT code", "energy_above_hull_meV_per_atom": 12, "magnetic_order": "antiferromagnetic"}, "notes_on_the_results": {"notes": ["The remaining notes are on the crystal's structure and ground state.", "DFT often gives a metal weak moments that the real one lacks, so this one's may not be real."]}, "run_times": {"this_property": ["Our DFT code, r²SCAN single point with Bader charges (20 atoms, 392 k-points, spin-polarised): 3.7 min on 16 vCPUs (AMD EPYC)."]}}